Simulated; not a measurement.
{"formula": "Sr3As4", "space_group": "Fdd2", "property": "doping limits", "method": {"name": "r²SCAN+rVV10 supercells of the charged native defects, at one k-point, corrected for their size, and set against HSE06's band edges", "program": "VASP 6.6.1, with our DFT code for the band edges and the permittivity, and pydefect 0.10.1 for the correction", "known_error": "Where two crystals' limits differed by 0.75 eV or more, the one with the lower value had reached the higher measured carrier density in 26 of 26 p-type pairs, mostly against three oxides, and 36 of 47 n-type ones, and in wide gaps the limits can be too hopeful by 0.7 eV or more."}, "notes": ["The limits are from vacancies of Sr and As; the vacancy of a whole As₄ group; interstitial Sr and As; the antisites Sr on As and As on Sr. Net charges are in brackets, with any spin. The elements' usual charges are no guide here, so each is taken with its electrons paired at growing charges of both signs, up to one that is too great for it, and beyond 4 only as far as its ions' full charges lead. One that involves only Sr keeps its usual charge, though. Unpaired electrons are tried where one of those states has a level for them. A listed state needn't be the defect's stable one anywhere in the gap, and at a high charge may include carriers that the host traps beside it. A defect that rebuilds its bonds in a way that wasn't calculated may cost less, which would make a limit too hopeful. No group was calculated as an interstitial. The supercell has 56 atoms, and its images lie 12.0 Å apart. There, at one mean-value k-point, away from Γ, VASP relaxed 104 defect structures with PBEsol, and then, with r²SCAN+rVV10, each defect's best at each charge that it held. A relaxation stops, often at its first step in the second functional, once it is predicted to gain under 4 meV more in the first or 8 meV in the second, and that gain is counted. One that runs out of steps may have up to 50 meV left. The size correction (after Kumagai and Oba) uses a static permittivity of 13.5 to 18.7 by axis.", "A limit is the Fermi level at which the first of these native defects costs nothing, and says nothing of whether a dopant dissolves or is shallow."], "caution": "The crystal's structure or ground state is in some doubt; see the notes after the results.", "values": {"host_band_gap_eV": 1.14, "p_type_limit_above_valence_band_eV": -0.4, "n_type_limit_below_conduction_band_eV": -0.55, "growth_for_these_limits": "the best for each doping"}, "structure": {"cell": {"a": 14.845, "b": 17.854, "c": 5.975}, "sites": [["Sr", "8a", 0, 0, 0], ["Sr", "16b", 0.002, 0.1672, 0.4745], ["As", "16b", 0.0859, 0.3299, 0.4811], ["As", "16b", 0.0859, 0.4978, 0.001]], "relaxed_in": "r²SCAN+rVV10", "starting_structure": "a measured one from the Crystallography Open Database"}, "ground_state": {"method": "r²SCAN+rVV10", "program": "our DFT code", "energy_above_hull_meV_per_atom": 0, "magnetic_order": "none"}, "notes_on_the_results": {"notes": ["Aligned by the mean electrostatic potential, HSE06's valence-band top lies 0.17 eV below r²SCAN+rVV10's, and its conduction-band bottom 0.16 eV above r²SCAN+rVV10's, whose gap is 0.81 eV with the supercell's settings. The chemical potentials are bounded by the crystal's competing phases, calculated in our DFT code with r²SCAN+rVV10 at 0 K. Any lower form of its own formula is ignored.", "p-type limit: −0.40 eV, counted from the valence-band top into the gap, and so inside the band. Only with the Fermi level there would interstitial As (3+) cost nothing. This is in the growth that favours p-type doping most, with chemical potentials, counted from the elements at 0 K, of −2.23 eV for Sr and −0.36 eV for As, in equilibrium with solid SrAs from the Materials Project.", "In that growth, with the Fermi level at the valence-band top, the formation energies, in the order in which the donors would pin it, are 1.19 eV for interstitial As (3+), 0.86 eV for interstitial As (2+, spin 1/2), 0.50 eV for the As vacancy (+), 0.74 eV for interstitial As (+), 2.28 eV for Sr on As (3+), 2.65 eV for As on Sr (3+), 5.38 eV for the As₄ vacancy (5+, spin 1/2), 2.21 eV for As on Sr (2+, spin 1/2), 6.62 eV for the As₄ vacancy (6+), 2.32 eV for Sr on As (2+, spin 1/2), 4.83 eV for the As₄ vacancy (4+), 2.43 eV for interstitial Sr (2+), 1.48 eV for As on Sr (+), 4.83 eV for the As₄ vacancy (3+, spin 1/2) and 2.11 eV for Sr on As (+). Where a defect costs more at a greater charge, by these energies it never takes that charge with the Fermi level in the gap. Interstitial As (3+) has 3 As at 2.45 to 2.73 Å.", "n-type limit: −0.55 eV, counted from the conduction-band bottom into the gap, and so inside the band. Only with the Fermi level there would the Sr vacancy (2−) cost nothing. This is in the same growth.", "In that growth, with the Fermi level at the conduction-band bottom, the formation energies, in the order in which the acceptors would pin it, are 1.10 eV for the Sr vacancy (2−), 1.87 eV for interstitial As (3−), 0.63 eV for the As vacancy (−), 2.12 eV for As on Sr (3−), 1.51 eV for interstitial As (2−, spin 1/2), 1.95 eV for As on Sr (2−, spin 1/2), 1.01 eV for interstitial As (−), 4.57 eV for Sr on As (3−), 1.80 eV for As on Sr (−), 1.83 eV for the Sr vacancy (−, spin 1/2), 4.53 eV for Sr on As (2−, spin 1/2) and 2.85 eV for Sr on As (−). Where a defect costs more at a greater charge, by these energies it never takes that charge with the Fermi level in the gap. Around the Sr vacancy (2−), its 8 nearest As (at first 3.14 to 3.30 Å away) move by up to 0.1 Å outwards and 0.1 Å inwards.", "The As vacancy (3+), the As vacancy (2+), the As₄ vacancy (8+), the As₄ vacancy (7+), Sr on As (5+) and Sr on As (4+) are left out, since each doesn't hold that charge here, and takes electrons from the valence band or from distant atoms. The As₄ vacancy (2+), the As vacancy (3−), the As vacancy (2−), the As₄ vacancy (2−), the As₄ vacancy (−), As on Sr (5−) and As on Sr (4−) are left out, since each doesn't hold that charge here, and gives electrons to the conduction band or to distant atoms. Whether a defect holds a charge was tested only in PBEsol or r²SCAN, so a state that is left out might be held with the Fermi level between r²SCAN's band edge and HSE06's. Both limits lie beyond r²SCAN's own band edges, so such a state could pin the Fermi level sooner. A hole or an electron in a wide orbital that is made of a band's own states is taken to move with that band's edge from r²SCAN to HSE06. The formation energies above include that change, which is 0.34 eV for the As₄ vacancy (6+), 0.17 eV for the As₄ vacancy (5+, spin 1/2), 0.34 eV for interstitial As (3+), 0.17 eV for interstitial As (2+, spin 1/2), 0.17 eV for Sr on As (2+, spin 1/2), 0.34 eV for As on Sr (3+), 0.17 eV for As on Sr (2+, spin 1/2), 0.17 eV for the Sr vacancy (−, spin 1/2), 0.32 eV for interstitial As (3−), 0.16 eV for interstitial As (2−, spin 1/2), 0.32 eV for Sr on As (3−) and 0.48 eV for Sr on As (2−, spin 1/2).", "The remaining notes are on the crystal's structure and ground state.", "At its size, the gap in r²SCAN+rVV10 is typically 20 to 40% too narrow, by our tests, and can be under half the real one."]}, "run_times": {"this_property": ["Our DFT code, r²SCAN single point, 2 runs (14 atoms): 14 s (24 k-points) and 41 s (160 k-points) on 4 vCPUs (AMD EPYC).", "Our DFT code, r²SCAN single point with band energies (14 atoms, 81 k-points, bands at 89 k-points): 86 s on 16 vCPUs (Intel Xeon).", "Our DFT code, r²SCAN single point with band energies, 2 runs (14 atoms): 36 s (75 k-points, bands at 4 k-points) and 38 s (81 k-points, bands at 18 k-points) on 4 vCPUs (AMD EPYC).", "Our DFT code, HSE06 single point with band energies (14 atoms, 45 k-points, bands at 3 k-points): 6.7 min on 16 vCPUs (Intel Xeon).", "Our DFT code, r²SCAN DFPT Γ-point phonons, permittivity and Born charges with their ground state (14 atoms, 81 k-points, further k-points of its own for the field's response): 3.0 min on 16 vCPUs (AMD EPYC).", "pydefect, finite-size charge corrections, 133 runs: 2 to 3 s each on 4 vCPUs, summing to 4.7 min.", "Its runs, timed or not, include those on the perfect crystal, and any on an element, but not those behind its hull of competing phases."]}}